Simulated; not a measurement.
{"formula": "Ti3O4", "space_group": "Fmm2", "property": "relaxed structure and formation energy", "method": {"name": "r²SCAN+U (U = 1.4 eV on Ti)", "program": "dft", "known_error": "On oxides and halides with a U in our tests, it missed measured formation enthalpies by 0.03 eV per atom and volumes by 1% on average. Its competing phases and elements may have used one too. Put on one zero, their energies agreed within 0.13 meV per atom in nine of ten, but about one magnetic run in fifty ended in another state."}, "notes": ["A learned potential took the relaxation's first steps, and DFT finished it. No distortion of lower symmetry was looked for, except any that an order of spins or orbitals brings, so the crystal may be unstable against one.", "The hull is built from a list of measured and predicted phases of these elements, in the same method. Most of those were relaxed by a learned potential and then loosely by DFT, which in a few left the potential's cell as it was.", "The energies of the metals with a U, and of O₂, F₂ and Cl₂, each have a shift that is fitted to measured formation enthalpies.", "A label such as Ti1 counts that element's sites, in the structure's order.", "The formation energy is relative to Ti's fitted energy and O₂'s fitted energy.", "Its gap is called direct or indirect in the zone of the magnetic cell, which is twice as large as the crystal's primitive cell and folds its bands.", "In our tests on six oxides and oxyhalides of Ti or V with one d electron, the gap in r²SCAN with a U was 0.1 to 0.7 eV too narrow in three, but about 0.8 too wide in the three whose measured gaps are only 0.1 to 0.2 eV.", "r²SCAN+U can choose the wrong magnetic order, or give one to a crystal that really has none.", "A U can give moments to a compound with one d electron that really has none, as it does the metal SrVO₃, and VO₂, whose ions really pair."], "caution": "Some of these results are doubtful; see the notes after them.", "values": {"formation_energy_eV_per_atom": -2.931, "energy_above_hull_meV_per_atom": 65, "band_gap_eV": 0.27, "gap_is_direct": false, "least_direct_gap_eV": 0.31, "density_g_per_cm3": 4.7, "volume_Å3_per_atom": 10.49, "magnetic_order": "antiferromagnetic", "kind_of_order_is_decided_in_this_method": true, "net_moment_μB_per_formula_unit": 0.0, "dimensions_of_bonding": 3, "is_polar": true, "nearest_neighbours_Å": {"Ti–O": 2.06}, "neighbours": {"Ti1": "6 O (2 at 2.07, 2 at 2.10 and 2 at 2.13 Å) [TiO₆ octahedron, angles 87 to 95°]", "Ti2": "6 O (2 at 2.06, 2 at 2.11 and 2 at 2.12 Å) [TiO₆ octahedron, angles 87 to 94°]", "O1": "5 Ti (1 at 2.07, 2 at 2.11 and 2 at 2.12 Å)", "O2": "4 Ti (2 at 2.06, 1 at 2.10 and 1 at 2.13 Å)"}, "shortest_distances_of_other_pairs_Å": {"Ti–Ti": 2.9}, "lowest_mixture_of_other_formulas": [{"formula": "Ti2O3", "space_group": "Immm", "share_of_atoms": 0.952, "formation_energy_eV_per_atom": -3.146, "structure_is_from": "OQMD"}, {"formula": "Ti", "share_of_atoms": 0.048}], "energy_above_that_mixture_meV_per_atom": 65}, "structure": {"cell": {"a": 6.15, "b": 8.242, "c": 5.792}, "sites": [["Ti", "4a", 0, 0, 0], ["Ti", "8b", 0.25, 0.25, 0.237], ["O", "8c", 0, 0.2489, 0.4883], ["O", "8d", 0.2483, 0, 0.7446]], "relaxed_in": "r²SCAN+U (U = 1.4 eV on Ti)", "before_relaxation": {"source": "a calculated one from the Materials Project", "space_group": "I4/mmm", "cell": {"a": 4.132, "c": 8.178}, "sites": [["Ti", "2a", 0, 0, 0], ["Ti", "4d", 0, 0.5, 0.25], ["O", "4c", 0, 0.5, 0], ["O", "4e", 0, 0, 0.2559]]}}, "notes_on_the_results": {"notes": ["The crystal's relaxation began in space group I4/mmm with 7 atoms in the primitive cell, and didn't keep that symmetry.", "Through its 6 O, Ti1 shares edges with 8 Ti, and corners with 4 Ti (Ti–O–Ti 178°). Through its 6 O, Ti2 shares edges with 8 Ti, and corners with 6 Ti (Ti–O–Ti 177 to 179°).", "Another structure of this formula, one from the Materials Project in space group Cmmm, lies 4 meV per atom below the crystal, which counts as a tie, and its volume is about 3% larger.", "The lowest calculated mixture of competing phases rests on the fitted energy of Ti, with which that metal's compounds are usually off by 0.1 eV for each of its atoms, and seldom by over 0.3. Alloys and other metal-rich compounds of Ti are left out in r²SCAN+U, and one of them might lower the mixture.", "Against the structure on which the magnetic orders were first compared, the lowest one's relaxation strains the crystal by up to 3.3% and shifts atoms by up to 0.05 Å.", "Occupations of the d shells' natural orbitals, out of 1 for each spin, with U = 1.4 eV on Ti: Ti1, majority 0.71, 0.66, 0.20 × 2, 0.12 and minority 0.19, 0.18, 0.11, 0.10 × 2; Ti2, majority 0.94, 0.22 × 2, 0.21, 0.17 and minority 0.19, 0.17, 0.13 × 2, 0.11.", "The electrons with a U may settle in several states, and this is the lowest that a search found in this cell."]}, "run_times": {"relaxation_and_ground_state": ["The learned potential PET-MAD, first guess at the structure, which DFT may not use (7 atoms): 10 s on 4 vCPUs (Intel Xeon).", "r²SCAN+U single point, 17 runs: from 6 s (7 atoms, 245 k-points, light settings) to 28 s (14 atoms, 128 k-points, spin-polarised, light settings) on 4 vCPUs (AMD EPYC), summing to 4.4 min.", "r²SCAN+U search for the lowest filling of the orbitals, 3 runs (spin-polarised, light settings): from 14 s (14 atoms, 3×3×3 k-mesh) to 46 s (7 atoms, 32 k-points) on 4 vCPUs (AMD EPYC), summing to 89 s.", "r²SCAN+U relaxation, 8 runs (spin-polarised): from 14 s (7 atoms, 600 k-points, 7 steps) to 1.9 min (14 atoms, 288 k-points, 14 steps) on 16 vCPUs (AMD EPYC), summing to 7.4 min.", "r²SCAN+U single point, 4 runs (spin-polarised, light settings): from 15 s (14 atoms, 36 k-points) to 93 s (14 atoms, 128 k-points) on 4 vCPUs (AMD EPYC), summing to 3.9 min.", "r²SCAN+U single point, 2 runs (14 atoms, 300 k-points, spin-polarised): 46 to 56 s each on 16 vCPUs (AMD EPYC).", "r²SCAN+U single point with band energies, 2 runs (14 atoms, 300 k-points, spin-polarised): 24 s (bands at 16 k-points) and 25 s (bands at 173 k-points) on 16 vCPUs.", "Together these used 3.3 vCPU-hours."]}}